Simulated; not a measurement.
{"formula": "LaVO4", "space_group": "P2_1/c", "property": "the optical frequencies, with the atoms that move in each", "method": {"name": "lattice dynamics at Γ, starting from the crystal as relaxed in HSEsol", "program": "our DFT code", "run_in": "HSEsol", "as_run": ["Our DFT code calculated the vibrations at Γ by perturbation theory in HSEsol, for the relaxed crystal. The force constants come from a coarser k-mesh than usual, and are corrected by the change that r²SCAN shows between the two."], "in_general": "The harmonic frequencies at the zone centre of the primitive cell are calculated in the ground state's own method and magnetic order, for a metal or an insulator. They leave out the longitudinal shift, anharmonicity and the rest of the zone, so they can't show that a crystal is stable. Against 15 or more crystals' measurements, r²SCAN's and HSE06's highest frequency was typically 2 or 3% off, more if soft. Our DFT code gives the force constants, or VASP the forces on displaced atoms, from which our own scripts take them. The scripts impose the crystal's symmetry and the acoustic sum rule, and find the modes."}, "notes": ["Our DFT code calculated the vibrations at Γ by perturbation theory in HSEsol, for the relaxed crystal. The force constants come from a coarser k-mesh than usual, and are corrected by the change that r²SCAN shows between the two."], "structure": {"cell": {"a": 6.642, "b": 7.218, "c": 8.308, "beta": 125.6}, "sites": [["La", "4e", 0.1764, 0.1562, 0.2788], ["V", "4e", 0.313, 0.6646, 0.1987], ["O", "4e", 0.1102, 0.6572, 0.6143], ["O", "4e", 0.1808, 0.0019, 0.7538], ["O", "4e", 0.3433, 0.6051, 0.019], ["O", "4e", 0.3923, 0.2199, 0.1189]], "relaxed_in": "HSEsol", "starting_structure": "a measured one from the Crystallography Open Database"}, "values": {"lowest_optical_vibration_at_Γ_in_cm⁻¹": 70, "highest_vibration_at_Γ_without_the_longitudinal_shift_in_cm⁻¹": 935}, "notes_on_the_results": {"notes": ["Optical vibrations at Γ in cm⁻¹, each with the element that has the largest share of its kinetic energy: 70 (71% La), 75 (76% La), 82 (76% La), 93 (72% La), 95 (62% La), 103 (54% O), 108 (79% La), 109 (84% La), 121 (78% La), 127 (65% O), 132 (74% La), 135 (62% O), 141 (61% O), 150 (62% O), 159 (55% O), 160 (47% O), 161 (71% O), 162 (91% O), 173 (36% O), 174 (40% O), 175 (44% La), 191 (48% O), 197 (78% O), 206 (81% O), 209 (56% O), 229 (85% O), 233 (85% O), 235 (71% O), 237 (76% O), 247 (79% O), 258 (79% O), 261 (97% O), 265 (93% O), 300 (89% O), 307 (93% O), 314 (82% O), 320 (94% O), 338 (85% O), 340 (94% O), 358 (95% O), 366 (87% O), 378 (95% O), 381 (94% O), 400 (95% O), 405 (88% O), 405 (89% O), 413 (89% O), 439 (80% O), 442 (94% O), 448 (72% O), 453 (94% O), 453 (77% O), 495 (81% O), 803 (65% O), 807 (66% O), 808 (64% O), 827 (65% O), 828 (64% O), 831 (67% O), 851 (68% O), 858 (71% O), 873 (69% O), 882 (74% O), 884 (67% O), 903 (82% O), 909 (99% O), 923 (98% O), 923 (90% O), 935 (83% O). In a polar crystal these are the transverse frequencies.", "Each element's frequency in cm⁻¹, if one of its atoms moved in every primitive cell, all in step, with the other atoms held, as a root mean square over sites and directions: La 134, V 535 and O 509. The root mean square of all the frequencies at Γ, with the three acoustic ones as zero, is 473 cm⁻¹."]}, "run_times": {"this_calculation": ["Our DFT code, HSEsol DFPT Γ-point phonons with their ground state (24 atoms, 12 k-points): 31 min on 16 vCPUs (AMD EPYC).", "Our DFT code, r²SCAN DFPT Γ-point phonons with their ground state, 2 runs (24 atoms): 35 s (12 k-points) and 46 s (36 k-points) on 16 vCPUs (AMD EPYC).", "Together these used 8.7 vCPU-hours."]}}